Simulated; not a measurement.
{"formula": "Ni2PdP", "space_group": "Cmcm", "property": "Bader charges", "method": {"name": "r²SCAN, with Bader's analysis of the density", "program": "our DFT code", "known_error": "In our tests on over 100 crystals, our DFT code's and VASP's mean charges of an element differed by 0.01 e in the median, and by about 0.3 e at most, in perchlorates, where our DFT code's match a calculation with all the electrons."}, "notes": ["A Bader charge is not an oxidation state: in a salt it's usually smaller, and in an alloy it also counts how the atoms share the space.", "Our own script averages the atoms' charges, and gives any maximum of the density on a bond between two like atoms of a non-metal or metalloid to those atoms.", "Electrons between the atoms, as in an electride, count as an atom's unless the density has a maximum there."], "values": {"mean_charges_e": {"Ni": 0.17, "Pd": -0.08, "P": -0.26}, "mean_basin_volumes_Å3": {"Ni": 10.2, "Pd": 15.0, "P": 11.9}}, "structure": {"cell": {"a": 3.465, "b": 8.431, "c": 6.479}, "sites": [["Ni", "8f", 0, 0.1479, 0.0542], ["Pd", "4c", 0, 0.4466, 0.25], ["P", "4c", 0, 0.7299, 0.25]], "relaxed_in": "r²SCAN", "starting_structure": "a calculated one from the Materials Project"}, "ground_state": {"method": "r²SCAN", "program": "our DFT code", "energy_above_hull_meV_per_atom": 0, "magnetic_order": "none"}, "run_times": {"this_property": ["Our DFT code, r²SCAN single point with Bader charges (8 atoms, 960 k-points): 42 s on 4 vCPUs (AMD EPYC)."]}}